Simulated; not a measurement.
{"formula": "LaIrPtSn2", "space_group": "P4/nmm", "property": "Mössbauer parameters", "of": {"nucleus": "193Ir"}, "method": {"name": "r²SCAN", "program": "dft", "known_error": "These runs use's own PAW data, which differ from the ground state's."}, "notes": ["Spin–orbit coupling is left out, which can move the gradients at and beside Ir, Pt and Sn. In our tests it moved some heavy elements' by next to nothing, and Bi's in Bi₂Se₃ by over half."], "caution": "The crystal's structure or ground state is in some doubt; see the notes after the results.", "structure": {"origin_choice": 2, "cell": {"a": 4.617, "c": 10.533}, "sites": [["La", "2c", 0.25, 0.25, 0.2504], ["Ir", "2c", 0.25, 0.25, 0.6273], ["Pt", "2a", 0.75, 0.25, 0], ["Sn", "2b", 0.75, 0.25, 0.5], ["Sn", "2c", 0.25, 0.25, 0.8714]], "relaxed_in": "r²SCAN", "starting_structure": "a calculated one from the Open Quantum Materials Database"}, "values": {"sites": {"Ir": {"isomer_shift_mm_per_s": 0.19, "quadrupole_splitting_mm_per_s": -0.15, "Vzz_1e21_V_per_m2": -0.94, "asymmetry": 0, "Vzz_axis": "along c (towards a neighbouring Sn)"}}}, "ground_state": {"method": "r²SCAN", "program": "dft", "energy_above_hull_meV_per_atom": 23, "magnetic_order": "none"}, "notes_on_the_results": {"notes": ["The parameters are for atoms at rest. Velocities are for the γ ray of 73 keV. The splitting has the sign of eQVzz, for the ground level's tabulated quadrupole moment Q of +751 mb (Stone, IAEA, INDC(NDS)-0833, 2021).", "At Ir, a coarser mesh of k-points changes the quadrupole splitting by 0.03 mm/s.", "By Löwdin's projections in the DFT code, Ir's d orbitals hold 8.24 electrons, and dxy + dx²−y² − (dxz + dyz)/2 − dz² is −0.06, with z along the axis of Vzz. These counts move charge from anions to cations, so they compare only between sites with like neighbours, and to about 0.03 electron. A positive imbalance makes Vzz more positive, but uneven p orbitals, which aren't counted, often outweigh it.", "The isomer shift is against Ir metal, from the density at the nucleus by a straight line that is fitted to the measured shifts of 7 sites. So few sites make the known error itself unsure, and five of them are complex ions, which we calculated in salts of our own choice.", "The remaining notes are on the crystal's structure and ground state.", "The crystal lies 23 meV per atom above another structure of this formula, one from our own calculations in space group P4/nmm too but with its atoms arranged differently."]}, "run_times": {"this_property": ["r²SCAN single point with electric field gradients (10 atoms, 1,800 k-points): 2.0 min on 4 vCPUs (Intel Xeon).", "r²SCAN single point with electric field gradients on a coarser k-mesh as a check (10 atoms, 784 k-points): 63 s on 4 vCPUs (Intel Xeon).", "r²SCAN single point (10 atoms, 384 k-points): 30 s on 4 vCPUs (AMD EPYC).", "Together these used 14 vCPU-minutes."]}}